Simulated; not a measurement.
{"property": "XPS core-level shifts at a defect", "host": "Hf₀.₅Zr₀.₅O₂ in hafnia's polar orthorhombic form, with Hf and Zr in alternate (001) planes", "formula": "HfZrO4", "space_group": "Pc", "defect": "Mg on a site of Hf next to Y on a site of Hf", "symbol": "Mg_Hf–Y_Hf(-1)", "charge": -1, "series": ["Core-level shifts of Mg in Hf₀.₅Zr₀.₅O₂ in hafnia's polar orthorhombic form, with Hf and Zr in alternate (001) planes", "Core-level shifts of Y in Hf₀.₅Zr₀.₅O₂ in hafnia's polar orthorhombic form, with Hf and Zr in alternate (001) planes", "Core-level shifts of the host's atoms around a guest on a site of Hf next to Y on a site of Hf in Hf₀.₅Zr₀.₅O₂ in hafnia's polar orthorhombic form, with Hf and Zr in alternate (001) planes"], "method": "Every value is calculated by DFT, and not measured, in the plane-wave PAW program VASP 6.6.1. The cell has 144 sites, on a lattice from r²SCAN in our DFT code, with one mean-value k-point, a cutoff of 410 eV and the PAW files Hf_sv_GW, Mg_GW, O, Y_sv and Zr_sv. The start is the lowest state of this charge in an earlier search of many sites, shapes and spins, in r²SCAN and HSE06. Its relaxation is in the meta-GGA r²SCAN, as a closed shell. That state's bonds, charges and core levels are used to choose at most three atoms, within 5.5 Å of the defect. On that structure, r²SCAN, the screened hybrid HSE06 and the GGA PBEsol give each one's binding energy as the difference of two total energies (ΔSCF), without and with a whole core hole. Its electron leaves the cell, the valence electrons relax, and the atoms and the other core electrons are held. The hole has no spin, and there is no spin–orbit coupling. Such an energy holds a constant of the PAW file, so only its shift is given, from a reference in the same supercell. Our own code aligns each cell with the perfect one by its far atoms' core levels, and takes out the potential of a charged defect's images, as Kumagai and Oba's point charges (Phys. Rev. B 89, 195205) in the crystal's calculated static permittivity. Bader charges are from critic2, with the smooth valence density summed in the whole density's basins, so they can differ from all-electron ones. The warm-ups start from neutral atoms' density, which in a charged cell draws a harmless warning from VASP's mixer (BRMIX).", "definitions": "A positive shift is to a higher binding energy. It's that between two peaks of one sample, with one Fermi level, in the limit of few defects. A defect that moves the Fermi level also moves all the peaks together, which isn't counted. A charged defect's own potential is counted, with no screening by free carriers or by a nearby defect of the other sign. The initial-state part is from the Kohn–Sham core level in the ground state, and the screening part is the rest, which is negative where the electrons screen the hole better than at the reference. The final state is the one that an SCF with a closed shell reached, and there are no satellites, widths or intensities. Few atoms lie beside a dilute defect, so a shift doesn't show that its peak could be seen. A small v is a vacancy.", "lab_check": "This method missed its lab check, whose mark was a mean miss of 25%. On 36 shifts of a host's atom with one or two known bonds changed, r²SCAN's mean miss was 0.63 eV, or 56% of the measured shifts' mean size (59% in HSE06 and 52% in PBEsol). Of the 34 that were measured at 0.3 eV or more, it gave 33 the right sign and 1 almost no shift, but it gave the smaller shift of Si–H in silicon the wrong sign. All are lines of O, C, Si, Ge or As, so no metal's line was checked, and none was measured at a lone defect in a bulk crystal. They are of the same bond at a surface, at an interface or in a film, where its strain, screening and charge differ. Our shift was too large in 13 of the 14 where our defect was charged (mostly O–H), and too small in 15 of the 22 where it was neutral. On 6 shifts between two forms of a guest, mostly in heavily doped or implanted samples, r²SCAN's mean miss was 2.55 eV (89%), with every sign right. Most of that miss is from two shifts in SiO₂ between forms of opposite charge, which it made about 2.5 times too large.", "known_error": "In our tests in r²SCAN, a cell about twice as large moved 35 shifts at 16 charged defects by a mean 0.02 eV (1.5% of their mean size) and at most 0.08, and 12 shifts at 6 neutral ones by a mean 0.04 eV (6%) and at most 0.15, at a deep defect in silicon. A cutoff of 600 eV with harder PAW files for the light elements moved 20 shifts by a mean 0.01 eV (0.7%). Like atoms' core levels in the perfect cells differ by up to 0.04 eV, and mostly by under 0.01, so a shift of under 0.1 eV means little. Searching 61 defects again, with three times the random moves, found a lower state at 7 of their 183 stable charges (4%).", "notes": ["In our test on one pair of gas molecules, the frozen core of this PAW file for Mg made the Mg 2p shift 13% larger than all-electron ΔSCF's in PySCF."], "lines": [{"line": "Mg 2p", "atom": "Mg1", "which": "the defect's own Mg", "neighbours_in_r²SCAN": "7 O at 1.98 to 2.38 Å", "Bader_charge_in_r²SCAN_e": 1.7, "against": "the line of Mg_Hf(-2) in the same crystal", "shift_eV": {"r²SCAN": 0.07, "HSE06": 0.09, "PBEsol": 0.05}, "agreement_between_methods": "The three methods agree that it's within 0.1 eV of zero. They span 0.04 eV.", "parts_in_r²SCAN_eV": {"initial_state": 0.1, "screening": -0.03}, "alignment_and_images_included_in_r²SCAN_eV": 0.1, "reference_sites_in_r²SCAN": [{"neighbours": "7 O at 2.06 to 2.52 Å", "Bader_charge_e": 1.71}]}, {"line": "Y 3d", "atom": "Y2", "which": "the defect's own Y", "neighbours_in_r²SCAN": "7 O at 2.14 to 3.05 Å", "Bader_charge_in_r²SCAN_e": 2.22, "against": "the line of Y_Hf(-1) in the same crystal", "shift_eV": {"r²SCAN": 0.29, "HSE06": 0.33, "PBEsol": 0.27}, "agreement_between_methods": "The three methods agree on the sign. They span 0.06 eV, or 20% of their mean size.", "parts_in_r²SCAN_eV": {"initial_state": 0.33, "screening": -0.04}, "alignment_and_images_included_in_r²SCAN_eV": -0.09, "reference_sites_in_r²SCAN": [{"neighbours": "7 O at 2.16 to 2.35 Å", "Bader_charge_e": 2.24}]}, {"line": "O 1s", "atom": "O4", "which": "the O whose bonds the defect changes most, or one of several such, which is on or near a site of its own, 2.0 Å from the nearest part of the defect", "neighbours_in_r²SCAN": "1 O at 1.51 Å, 1 Mg at 1.99 Å, 1 Zr at 2.22 Å and 1 Y at 3.05 Å", "Bader_charge_in_r²SCAN_e": -0.75, "against": "the line of O on the same kind of site in the perfect crystal", "note": "With the hole the lowest empty level lies only 0.15 eV in PBEsol above the highest filled one, at this k-point. So some charge may have fallen towards that hole, or another final state may lie close by, and this shift is less sure.", "shift_eV": {"r²SCAN": 2.15, "HSE06": 2.31, "PBEsol": 1.98}, "shift_from_the_mean_line_of_all_its_sites_eV": {"r²SCAN": 1.93, "HSE06": 2.07, "PBEsol": 1.75}, "agreement_between_methods": "The three methods agree on the sign. They span 0.33 eV, or 15% of their mean size.", "parts_in_r²SCAN_eV": {"initial_state": 1.99, "screening": 0.16}, "alignment_and_images_included_in_r²SCAN_eV": -0.27, "reference_sites_in_r²SCAN": [{"share": 0.25, "neighbours": "2 Hf at 2.12 to 2.24 Å and 2 Zr at 2.15 to 2.26 Å", "Bader_charge_e": -1.34, "shift_from_the_mean_eV": 0.21}, {"share": 0.25, "neighbours": "2 Hf at 2.13 to 2.25 Å and 2 Zr at 2.13 to 2.26 Å", "Bader_charge_e": -1.34, "shift_from_the_mean_eV": 0.23}, {"is_this_atom's": true, "share": 0.25, "neighbours": "2 Hf at 2.04 to 2.13 Å and 1 Zr at 2.17 Å", "Bader_charge_e": -1.32, "shift_from_the_mean_eV": -0.22}, {"share": 0.25, "neighbours": "2 Zr at 2.04 to 2.16 Å and 1 Hf at 2.13 Å", "Bader_charge_e": -1.32, "shift_from_the_mean_eV": -0.22}]}], "structure_in_r²SCAN": {"shape": "One Mg lies 0.31 Å from a 7-fold site of Hf, with 7 O at 1.98 to 2.38 Å. One Y lies on a 7-fold site of Hf, with 7 O at 2.14 to 3.05 Å. Those two atoms are 4.01 Å apart. Of the host's other atoms, these have drawn together: O–O from 2.72 to 1.51 Å.", "largest_force_eV_per_Å": 0.02, "triplet_above_the_closed_shell_at_this_structure_and_k_point_eV": 3.23, "nearest_and_most_shifted_atoms": {"columns": "atom, x, y and z (Å from the defect's middle), Bader charge (e), and initial-state shift (eV; Mg 2p, O 1s, Y 3d and Zr 3d) from its own site in the perfect crystal, or for one of the defect's own atoms from its reference", "rows": ["Mg1 1.369 -1.465 0.057 +1.70 +0.10", "Y2 -1.369 1.465 -0.057 +2.22 +0.33", "O3 -0.092 -2.241 1.152 -1.37 -0.56", "O4 1.287 0.257 -0.937 -0.75 +1.99", "O5 2.602 -2.654 1.183 -1.37 -0.43", "O6 2.453 -2.592 -1.402 -1.38 -0.48", "O7 -2.143 -0.350 -0.881 -1.35 -0.38", "O8 -2.758 2.540 1.191 -1.34 -0.27", "O9 1.878 -0.262 1.822 -1.33 -0.59", "O10 -0.724 0.462 1.840 -1.34 -0.34", "O11 2.770 -0.004 -0.906 -0.79 +2.36", "O12 -0.126 2.759 -1.418 -1.38 -0.22", "O13 -0.009 2.882 1.183 -1.35 -0.37", "O14 -2.939 2.536 -1.402 -1.35 -0.26", "O15 -0.291 -2.291 -1.440 -1.33 -0.52", "O16 -3.360 -0.193 1.627 -1.33 -0.09", "Zr17 1.029 1.433 2.440 +2.65 -0.40"]}, "references": {"Mg_Hf(-2)": "One Mg lies on a 7-fold site of Hf, with 7 O at 2.06 to 2.52 Å.", "Y_Hf(-1)": "One Y lies on a 7-fold site of Hf, with 7 O at 2.16 to 2.35 Å."}, "primitive_cell_Å": ["0.0000 5.0511 0.0000", "-0.0077 0.0000 5.0781", "5.2654 0.0000 -0.0080"], "supercell_matrix": [[-2, 1, -1], [1, -2, -1], [-1, -2, 1]], "nearest_image_Å": 12.5}, "run_times": ["r²SCAN relaxation in VASP, with core levels and a triplet's single point, 3 runs (144 atoms): 909 to 1,597 s each on 16 vCPUs (AMD EPYC, Intel Xeon).", "r²SCAN relaxation of the perfect cell in VASP, with core levels (144 atoms): 748 s on 16 vCPUs (AMD EPYC).", "r²SCAN single point in VASP, and its Bader charges in critic2, 4 runs (144 atoms): 177 to 312 s each on 16 vCPUs (AMD EPYC, Intel Xeon).", "r²SCAN single points without a core hole and with each, in VASP, from a semilocal warm-up, 4 runs (144 atoms): 659 to 3,309 s each on 16 vCPUs (AMD EPYC).", "HSE06 single point without a core hole, in VASP, from a semilocal warm-up, 4 runs (144 atoms): 1,276 to 1,587 s each on 16 vCPUs (AMD EPYC, Intel Xeon).", "HSE06 single point with a core hole, in VASP, from a semilocal warm-up, 9 runs (144 atoms): 953 to 2,092 s each on 16 vCPUs (AMD EPYC, Intel Xeon).", "PBEsol single points without a core hole and with each, in VASP, from a semilocal warm-up, 4 runs (144 atoms): 225 to 459 s each on 16 vCPUs (AMD EPYC, Intel Xeon).", "PBEsol single point without a core hole, in VASP, from a semilocal warm-up (144 atoms): 122 s on 16 vCPUs (AMD EPYC)."]}